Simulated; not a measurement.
{"material": "Pm-3m NiAl(110) on C2/m Ni₃Sn₄(20-1)", "family": "joints between two conductors", "design": {"substrate": "Ni3Sn4", "film": "NiAl", "fit": 1}, "method": "One abrupt interface between two stoichiometric slabs in vacuum, at 0 K, with the film strained to the substrate. Indices are on the axes of each space group's standard setting. Each crystal was relaxed beforehand in r²SCAN+rVV10 in VASP. The learned potential PET-MAD ranked its faces and endings, and with D3 chose the arrangement, and but for magnetic metals and some other magnets set the film's thinning and inner displacements and each slab's far face, which DFT holds as they are. r²SCAN+rVV10 in our DFT code (PAW, 480 eV, dipole correction) relaxed up to 6 Å on each side of the interface, and the same atoms of each slab alone, for up to three pairs of endings. The values are those of the pair with the highest work of separation less the cost of its two cuts, which is the potential's less what the bare slabs gain in DFT.", "check_against_measurements": {"summary": "The works were compared with published values for 30 pairs. The 6 pairs of solid elements, whose values rest on estimated surface energies, were 0.27 J/m² off (root mean square), but the 24 of a metal on a carbide, nitride or boride, mostly measured as liquid drops and then raised by 28% (the median by which the solid metals' calculated surface energies exceed their liquids' measured surface tensions), were 1.3 J/m² too high on average, and their differences hardly beat predicting none (1.15 against 1.26 J/m²). The work functions of 41 faces, nearly all of elements, were 0.31 eV off, and 0.11 eV too low on average. Works between other compounds, and the distance, are unchecked. About a fifth of the library was added after this comparison: most of its magnets, ordered alloys and semimetals, every crystal of over 24 atoms, and those with Pr, Nd or a noble gas.", "properties": {"work of separation": {"bar": "missed, with an error in a change of 1.18 J/m², against a bar of 0.45 and 1.44 for predicting no change", "least_change_taken_as_resolved": "1.45 J/m²"}, "contact potential": {"bar": "missed, with an error in a change of 0.41 eV, against a bar of 0.30 and 0.82 for predicting no change", "least_change_taken_as_resolved": "0.45 eV"}}}, "warnings": ["Nothing tests how far the two crystals would react in time, or whether this interface could be grown. Other faces, endings or oxygen contents can give very different values."], "substrate": {"formula": "Ni3Sn4", "space_group": "C2/m", "lattice_lengths_A": [12.135, 4.041, 5.201], "face": "(20-1)", "cells_in_the_ending": 1, "outer_planes_before_relaxing": "Sn, Ni at 0.3 Å, Ni at 0.7 Å, Ni at 1.2 Å", "on_the_relaxed_bare_face": "each element's outermost atom lies at a depth of 0.0 Å for Sn and 0.5 Å for Ni", "bare_work_function_eV": 4.43}, "film": {"formula": "NiAl", "space_group": "Pm-3m", "lattice_lengths_A": [2.857, 2.857, 2.857], "face": "(110)", "cells_in_the_ending": 1, "outer_planes_before_relaxing": "NiAl, NiAl at 2.0 Å", "on_the_relaxed_bare_face": "each element's outermost atom lies at a depth of 0.0 Å for Al and 0.2 Å for Ni", "note": "The lattice lengths are the unstrained crystal's, and the bare levels the strained film's.", "bare_work_function_eV": 4.89}, "fit": "5 cells of NiAl(110) on 2 of Ni₃Sn₄(20-1), with [1-10] along [010], in 55.6 Å² and 102 atoms; the film is strained by +0.0% and −3.7% in the plane and +1.8% along its normal", "values": {"work_of_separation_J_per_m2": 2.5, "shortest_distance_across_A": 2.41, "contact_potential_eV": 0.46}, "standard_errors": {}, "definitions": {"work_of_separation_J_per_m2": "The energy to part the interface into two relaxed slabs, with the film still strained.", "shortest_distance_across_A": "The shortest distance between an atom of the substrate and one of the film.", "contact_potential_eV": "The film's work function less the substrate's, on the bare faces that join."}, "search": ["the learned potential PET-MAD, with D3's dispersion, relaxed 30 placings of 3 pairs of endings, and has a work of separation of 2.63 J/m² for this one", "Ni₃Sn₄ ends, before relaxing and in one cell of its face, in Sn, Ni at 0.3 Å, Ni at 0.7 Å, Ni at 1.2 Å", "NiAl ends, before relaxing and in one cell of its face, in NiAl, NiAl at 2.0 Å"], "other_endings": ["in the same DFT with Ni₃Sn₄ ending in Sn₂, Sn at 1.6 Å, Ni at 1.9 Å, Ni at 2.4 Å, which ranks 0.93 J/m² behind: contact potential +0.17 eV and work of separation 1.59 J/m², with a bare work function of 4.72 eV for Ni₃Sn₄ and Ni–Sn nearest across (its joined cell's furthest atom, of Sn, moved 0.45 Å)", "in the same DFT with Ni₃Sn₄ ending in Sn, Sn at 1.3 Å, Ni at 1.7 Å, Ni at 2.1 Å (the cut goes through a plane of Sn₂, and leaves it partly filled, with Sn), which ranks 1.08 J/m² behind: contact potential +0.49 eV and work of separation 1.44 J/m², with a bare work function of 4.40 eV for Ni₃Sn₄ and Ni–Sn nearest across (its joined cell's furthest atom, of Sn, moved 0.68 Å)"], "bonding": "shortest distance across 2.41 Å (Al–Ni, the film's atom first); contacts within 1.17 times their covalent radii and 0.7 Å of both atoms' shortest: Al–Ni 10.8 per nm² at 2.41–2.63 Å, Ni–Ni 10.8 per nm² at 2.49–2.65 Å, Ni–Sn 9.0 per nm² at 2.52–2.86 Å, Al–Sn 9.0 per nm² at 2.68–3.03 Å", "structure": {"cell_A": [[4.041, 0.0, 0.0], [0.0, 13.759, 0.0], [0.0, 0.0, 38.4]], "symbols": "Sn Sn Sn Ni Ni Ni Sn Sn Sn Sn Ni Ni Ni Sn Sn Sn Sn Ni Ni Ni Sn Sn Sn Sn Ni Ni Ni Sn Sn Sn Sn Ni Ni Ni Sn Sn Sn Sn Ni Ni Ni Sn Ni Al Ni Al Ni Al Ni Al Ni Al Ni Al Ni Al Ni Al Ni Al Ni Al Ni Al Ni Al Ni Al Ni Al Ni Al Ni Al Ni Al Ni Al Ni Al Ni Al Ni Al Ni Al Ni Al Ni Al Ni Al Ni Al Ni Al Ni Al Ni Al Ni Al", "substrate_atoms": 42, "positions_from_the_learned_potential_A": [[2.02, 2.36, 7.28], [4.04, 4.74, 7.49], [2.02, 6.81, 8.85], [2.02, 4.16, 9.26], [2.02, 1.39, 9.61], [0.0, 5.6, 10.11], [0.0, 2.89, 10.24], [2.02, 5.07, 11.7], [2.02, 0.52, 11.97], [4.04, 2.7, 13.28], [2.02, 6.85, 13.61], [2.02, 4.15, 14.03], [2.02, 1.41, 14.47], [0.0, 5.6, 14.82], [0.0, 0.86, 16.1], [2.02, 3.29, 16.32], [0.01, 5.32, 18.07], [0.0, 2.72, 17.94], [4.04, 13.61, 18.56], [2.03, 4.0, 18.87], [2.02, 1.4, 18.68], [4.04, 9.24, 7.28], [2.02, 11.62, 7.49], [4.04, 13.69, 8.85], [0.0, 11.04, 9.26], [0.0, 8.27, 9.61], [2.02, 12.48, 10.11], [2.02, 9.77, 10.24], [0.0, 11.95, 11.7], [4.04, 7.4, 11.97], [2.02, 9.58, 13.28], [4.04, 13.73, 13.61], [0.0, 11.03, 14.03], [0.0, 8.26, 14.46], [2.02, 12.48, 14.77], [2.03, 7.68, 16.12], [0.01, 10.11, 16.29], [2.02, 12.19, 17.75], [2.03, 9.58, 17.86], [2.03, 6.84, 18.67], [0.01, 10.97, 18.8], [0.01, 8.4, 18.82], [2.05, 1.32, 30.97], [0.03, 2.7, 31.12], [0.03, 1.32, 28.96], [2.05, 2.69, 29.01], [2.05, 1.32, 26.96], [0.03, 2.69, 26.95], [0.03, 1.32, 24.89], [2.05, 2.69, 24.93], [2.05, 1.33, 22.91], [0.03, 2.7, 22.82], [0.03, 1.32, 20.71], [2.04, 2.77, 20.99], [2.05, 4.07, 30.97], [0.03, 5.45, 31.12], [0.03, 4.07, 28.96], [2.05, 5.45, 29.01], [2.05, 4.07, 26.96], [0.03, 5.45, 26.95], [0.03, 4.07, 24.89], [2.05, 5.46, 24.94], [2.04, 4.09, 22.96], [0.02, 5.42, 22.8], [0.02, 4.05, 20.62], [2.04, 5.45, 20.79], [2.05, 6.82, 30.97], [0.03, 8.2, 31.12], [0.03, 6.82, 28.96], [2.05, 8.2, 29.01], [2.05, 6.82, 26.96], [0.03, 8.2, 26.95], [0.03, 6.82, 24.9], [2.05, 8.2, 24.9], [2.04, 6.78, 22.89], [0.02, 8.18, 22.89], [0.02, 6.82, 20.81], [2.04, 8.19, 20.89], [2.05, 9.57, 30.97], [0.03, 10.95, 31.12], [0.03, 9.57, 28.96], [2.05, 10.95, 29.01], [2.05, 9.57, 26.96], [0.03, 10.95, 26.95], [0.02, 9.57, 24.92], [2.05, 10.95, 24.91], [2.05, 9.6, 22.83], [0.02, 10.98, 22.91], [0.02, 9.63, 21.01], [2.04, 10.91, 20.48], [2.05, 12.33, 30.97], [0.03, 13.7, 31.12], [0.03, 12.33, 28.96], [2.05, 13.7, 29.01], [2.05, 12.33, 26.96], [0.03, 13.7, 26.95], [0.03, 12.33, 24.92], [2.05, 13.69, 24.91], [2.04, 12.3, 22.85], [0.03, 13.72, 22.84], [0.03, 12.31, 20.89], [2.05, 13.63, 20.89]], "relaxed_positions_A": [[2.02, 2.36, 7.28], [4.04, 4.74, 7.49], [2.02, 6.81, 8.85], [2.02, 4.16, 9.26], [2.02, 1.39, 9.61], [0.0, 5.6, 10.11], [0.0, 2.89, 10.24], [2.02, 5.07, 11.7], [2.02, 0.52, 11.97], [4.04, 2.7, 13.28], [2.02, 6.85, 13.61], [2.02, 4.15, 14.03], [2.02, 1.43, 14.45], [0.0, 5.61, 14.84], [0.0, 0.89, 16.11], [2.02, 3.3, 16.32], [0.01, 5.34, 18.07], [0.0, 2.72, 17.96], [4.04, 13.6, 18.59], [2.03, 4.02, 18.88], [2.02, 1.4, 18.71], [4.04, 9.24, 7.28], [2.02, 11.62, 7.49], [4.04, 13.69, 8.85], [0.0, 11.04, 9.26], [0.0, 8.27, 9.61], [2.02, 12.48, 10.11], [2.02, 9.77, 10.24], [0.0, 11.95, 11.7], [4.04, 7.4, 11.97], [2.02, 9.58, 13.28], [4.04, 13.73, 13.61], [0.0, 11.03, 14.03], [0.0, 8.28, 14.45], [2.02, 12.49, 14.79], [2.02, 7.71, 16.13], [0.01, 10.12, 16.29], [2.03, 12.2, 17.74], [2.03, 9.59, 17.89], [2.03, 6.83, 18.7], [0.01, 10.98, 18.82], [0.01, 8.41, 18.84], [2.04, 1.32, 31.04], [0.02, 2.7, 31.19], [0.02, 1.32, 29.03], [2.04, 2.7, 29.08], [2.04, 1.32, 27.02], [0.02, 2.7, 27.01], [0.02, 1.32, 24.93], [2.04, 2.69, 24.99], [2.04, 1.34, 22.95], [0.02, 2.71, 22.84], [0.02, 1.33, 20.72], [2.04, 2.79, 21.02], [2.04, 4.07, 31.04], [0.02, 5.45, 31.19], [0.02, 4.07, 29.03], [2.04, 5.45, 29.08], [2.04, 4.07, 27.02], [0.02, 5.45, 27.01], [0.02, 4.07, 24.93], [2.04, 5.46, 24.99], [2.04, 4.09, 23.02], [0.02, 5.41, 22.81], [0.01, 4.04, 20.57], [2.04, 5.45, 20.82], [2.04, 6.82, 31.04], [0.02, 8.2, 31.19], [0.02, 6.82, 29.03], [2.04, 8.2, 29.08], [2.04, 6.82, 27.02], [0.02, 8.2, 27.01], [0.02, 6.82, 24.95], [2.04, 8.21, 24.95], [2.04, 6.78, 22.93], [0.02, 8.17, 22.91], [0.02, 6.8, 20.81], [2.04, 8.18, 20.91], [2.04, 9.58, 31.04], [0.02, 10.95, 31.19], [0.02, 9.57, 29.03], [2.04, 10.95, 29.08], [2.04, 9.57, 27.02], [0.02, 10.95, 27.01], [0.02, 9.57, 24.95], [2.04, 10.95, 24.95], [2.04, 9.6, 22.86], [0.02, 10.98, 22.95], [0.02, 9.64, 21.03], [2.04, 10.92, 20.49], [2.04, 12.33, 31.04], [0.02, 13.7, 31.19], [0.02, 12.33, 29.03], [2.04, 13.7, 29.08], [2.04, 12.33, 27.02], [0.02, 13.7, 27.01], [0.02, 12.33, 24.97], [2.04, 13.69, 24.95], [2.04, 12.3, 22.86], [0.02, 13.73, 22.87], [0.02, 12.32, 20.91], [2.04, 13.64, 20.92]], "largest_force_eV_per_A": 0.011}, "run_times": ["structure search with the learned potential PET-MAD and D3 (102 atoms): 102 s on 16 vCPUs (Intel Xeon).", "r²SCAN+rVV10 relaxation of a slab in our DFT code, 7 runs (42 to 102 atoms): 43 to 383 s each on 16 vCPUs (AMD EPYC, Intel Xeon).", "r²SCAN+rVV10 single point of a slab in our DFT code, 7 runs (42 to 102 atoms): 36 to 261 s each on 16 vCPUs (AMD EPYC, Intel Xeon)."]}